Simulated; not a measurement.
{"formula": "Mn2CoPtN", "space_group": "P4/mmm", "property": "Bader charges", "method": {"name": "r²SCAN, with Bader's analysis of the density", "program": "our DFT code", "known_error": "In our tests on over 100 crystals, our DFT code's and VASP's mean charges of an element differed by 0.01 e in the median, and by about 0.3 e at most, in perchlorates, where our DFT code's match a calculation with all the electrons."}, "notes": ["A Bader charge is not an oxidation state: in a salt it's usually smaller, and in an alloy it also counts how the atoms share the space.", "Our own script averages the atoms' charges, and gives any maximum of the density on a bond between two like atoms of a non-metal or metalloid to those atoms.", "Electrons between the atoms, as in an electride, count as an atom's unless the density has a maximum there.", "The values leave out spin–orbit coupling.", "The remaining notes are on the crystal's structure and ground state.", "r²SCAN can give a metal moments that are too large, or that the real one lacks, and can choose the wrong order.", "r²SCAN's large moments on Mn made several metals' volumes over 5% too large in our tests.", "r²SCAN puts the magnetic metals Cr, Fe and Co too low in energy beside many of their compounds, so this crystal's energy above the hull may be too high."], "caution": "The crystal's structure or ground state is in some doubt; see the notes after the results.", "values": {"mean_charges_e": {"Mn": 1.11, "Co": 0.59, "Pt": -1.3, "N": -1.51}, "mean_basin_volumes_Å3": {"Mn": 9.6, "Co": 10.2, "Pt": 21.7, "N": 9.0}}, "structure": {"cell": {"a": 4.027, "c": 3.701}, "sites": [["Mn", "2e", 0, 0.5, 0.5], ["Co", "1a", 0, 0, 0], ["Pt", "1c", 0.5, 0.5, 0], ["N", "1b", 0, 0, 0.5]], "relaxed_in": "r²SCAN", "starting_structure": "a calculated one from the Alexandria database"}, "ground_state": {"method": "r²SCAN", "program": "our DFT code", "energy_above_hull_meV_per_atom": 65, "magnetic_order": "antiferromagnetic"}, "notes_on_the_results": {"notes": ["The remaining notes are on the crystal's structure and ground state.", "In its magnetic order, a distortion strains the crystal by up to 0.2% and shifts atoms by up to 0.10 Å, which is averaged out in the structure that is given."]}, "run_times": {"this_property": ["Our DFT code, r²SCAN single point with Bader charges (10 atoms, 720 k-points, spin-polarised): 71 s on 16 vCPUs (AMD EPYC)."]}}